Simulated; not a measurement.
{"formula": "Cs2KFe(CN)6", "space_group": "P2_1/c", "property": "relaxed structure and formation energy", "method": {"name": "r²SCAN", "program": "dft", "known_error": "On compounds other than oxides and halides in our tests, it missed measured formation enthalpies by 0.06 eV per atom and volumes by 1.6% on average. Its competing phases and elements may have used one too. Put on one zero, their energies agreed within 0.13 meV per atom in nine of ten, but about one magnetic run in fifty ended in another state."}, "notes": ["A learned potential took the relaxation's first steps, and DFT finished it. No distortion of lower symmetry was looked for, except any that an order of spins or orbitals brings, so the crystal may be unstable against one.", "The hull is built from a list of measured and predicted phases of these elements, in the same method. Most of those were relaxed by a learned potential and then loosely by DFT, which in a few left the potential's cell as it was.", "In our tests the cohesive energies of 22 transition metals missed by 0.4 eV per atom on average, and a compound carries its elements' errors in proportion.", "A label such as C1 counts that element's sites, in the structure's order.", "Our list of phases has no other structure of this formula, so none was compared.", "r²SCAN can choose the wrong magnetic order, or give one to a crystal that really has none."], "caution": "Some of these results are doubtful; see the notes after them.", "values": {"formation_energy_eV_per_atom": -0.202, "energy_above_hull_meV_per_atom": 93, "cohesive_energy_eV_per_atom": 5.28, "band_gap_eV": 0.97, "gap_is_direct": true, "least_direct_gap_eV": 0.97, "density_g_per_cm3": 2.47, "volume_Å3_per_atom": 21.74, "magnetic_order": "ferromagnetic", "kind_of_order_is_decided_in_this_method": false, "net_moment_μB_per_formula_unit": 1.0, "dimensions_of_bonding": 3, "is_polar": false, "nearest_neighbours_Å": {"C–N": 1.16, "Fe–C": 1.91, "K–N": 2.81, "Cs–N": 3.24}, "neighbours": {"Cs": "7 N at 3.24 to 3.86 Å [1 more N at 4.14 Å]", "K": "6 N (2 at 2.81 and 4 at 2.83 Å) [KN₆ octahedron, angles 85 to 95°]", "Fe": "6 C (4 at 1.91 and 2 at 1.92 Å) [FeC₆ octahedron]", "C1, C2 and C3": "1 N at 1.16 to 1.17 Å and 1 Fe at 1.91 to 1.92 Å (N–C–Fe 179°)", "N1": "1 C at 1.17 Å, 1 K at 2.83 Å and 3 Cs (1 at 3.30, 1 at 3.61 and 1 at 3.86 Å)", "N2 and N3": "1 C at 1.16 Å, 1 K at 2.81 to 2.83 Å and 2 Cs at 3.24 to 3.50 Å"}, "shortest_distances_of_other_pairs_Å": {"Cs–C": 3.53}, "lowest_mixture_of_other_formulas": [{"formula": "CsC2N3", "space_group": "P1", "share_of_atoms": 0.375, "formation_energy_eV_per_atom": -0.25, "structure_is_from": "our own calculations"}, {"formula": "C", "share_of_atoms": 0.188}, {"formula": "Cs2CN2", "space_group": "C2/m", "share_of_atoms": 0.156, "formation_energy_eV_per_atom": -0.566, "structure_is_from": "the Materials Project"}, {"formula": "K2CN2", "space_group": "C2/m", "share_of_atoms": 0.156, "formation_energy_eV_per_atom": -0.598, "structure_is_from": "the Materials Project"}, {"formula": "FeN", "space_group": "F-43m", "share_of_atoms": 0.125, "formation_energy_eV_per_atom": -0.15, "structure_is_from": "the Materials Project"}], "energy_above_that_mixture_meV_per_atom": 93}, "measured": ["Measured at 2 K: a = 7.542 Å, b = 8.118 Å, c = 13.207 Å and β = 124.11° (Herren et al., Acta Crystallographica B 35, 3129, 1979; COD 2106338). The relaxed volume is 3.9% larger. In the measured cell, the relaxed fractional coordinates put every atom within 0.13 Å of its measured place.", "Measured: volume 20.92 Å³/atom (diffraction)."], "structure": {"cell": {"a": 7.738, "b": 8.145, "c": 13.325, "beta": 124.08}, "sites": [["Cs", "4e", 0.224, 0.0669, 0.7478], ["K", "2a", 0, 0, 0], ["Fe", "2d", 0.5, 0, 0.5], ["C", "4e", 0.2652, 0.1288, 0.4646], ["C", "4e", 0.3286, 0.6915, 0.9587], ["C", "4e", 0.411, 0.0284, 0.3352], ["N", "4e", 0.1212, 0.2069, 0.4417], ["N", "4e", 0.2228, 0.6928, 0.4315], ["N", "4e", 0.3581, 0.0474, 0.2351]], "relaxed_in": "r²SCAN", "before_relaxation": {"source": "a measured one from the Crystallography Open Database", "space_group": "P2_1/c", "cell": {"a": 7.542, "b": 8.118, "c": 13.207, "beta": 124.11}, "sites": [["Cs", "4e", 0.2205, 0.081, 0.7478], ["K", "2a", 0, 0, 0], ["Fe", "2d", 0.5, 0, 0.5], ["C", "4e", 0.2581, 0.127, 0.4669], ["C", "4e", 0.3339, 0.703, 0.9575], ["C", "4e", 0.4106, 0.025, 0.3334], ["N", "4e", 0.1096, 0.2, 0.444], ["N", "4e", 0.2307, 0.68, 0.4303], ["N", "4e", 0.3586, 0.043, 0.2331]]}}, "notes_on_the_results": {"notes": ["Without a learned potential's first steps, DFT ends in a similar structure, which isn't clearly lower.", "The formation energy is relative to bcc Cs, bcc K, ferromagnetic bcc Fe, graphite and N₂ molecules.", "The relaxed crystal is itself among the listed phases, one from the Materials Project, and the Materials Project or the COD lists a sample in its space group.", "The magnetic order is undecided, since the lowest states are too close to rank with confidence. The spins lie 7.7 Å or more apart and hardly couple, so they would be paramagnetic at all but the lowest temperatures.", "The band gap is direct, at the zone-boundary point k = (0.5, 0.5, −0.5). Both edges of the gap belong to the minority spin. Here k is in the reciprocal axes of the conventional cell.", "Without a U, the gap in r²SCAN of a compound with moments on an open d shell can be several times too narrow."]}, "run_times": {"relaxation_and_ground_state": ["The learned potential PET-OMat, first guess at the structure, which DFT may not use (32 atoms): 10 s on 4 vCPUs (Intel Xeon).", "r²SCAN single point, 31 runs: from 9 s (32 atoms, 36 k-points, light settings) to 96 s (64 atoms, 36 k-points, spin-polarised) on 16 vCPUs, summing to 18 min.", "r²SCAN relaxation, 3 runs (32 atoms, spin-polarised): from 33 s (18 k-points, 5 steps) to 50 s (36 k-points, 6 steps) on 16 vCPUs (AMD EPYC), summing to 2.2 min.", "r²SCAN single point with band energies, 2 runs (32 atoms, 72 k-points, spin-polarised): 64 s (bands at 55 k-points) and 73 s (bands at 93 k-points) on 16 vCPUs (AMD EPYC).", "Together these used 6.1 vCPU-hours."]}}